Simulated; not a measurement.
{"formula": "Ca2Ge", "space_group": "Pnma", "property": "point defect", "of": {"defect": "Sm on Ca's site", "site": ["Ca", "4c", 0.1531, 0.25, 0.5757]}, "method": {"name": "HSE06 supercell at one k-point, with the atoms held where r²SCAN left them after a search in PBEsol, and corrected for its size, with the 4f electrons of Sm held in the core, as many as Sm³⁺ has", "program": "VASP 6.6.1, with our DFT code for the band gap and the permittivities, and pydefect 0.10.1 for the correction", "known_error": "This sort of defect wasn't checked systematically, but donors' levels deeper than 0.1 eV were 0.3 eV from measured ones on average, and anion vacancies' 0.5 eV; any level at which the 4f shell of Sm gains or loses an electron is missing, and so is any charge that needs one."}, "notes": ["Charges from +1 to −1 were calculated, in a supercell of 48 atoms whose images lie 11.8 Å apart. There, at one mean-value k-point, away from Γ, VASP relaxed eleven defect structures with PBEsol, and then, with r²SCAN, the best at each charge that the defect held. A relaxation stops, often at its first step in the second functional, once it is predicted to gain under 4 meV more in the first or 8 meV in the second, and that gain is counted. One that runs out of steps may have up to 50 meV left. The size correction (after Kumagai and Oba) uses a static permittivity of 23 to 27 by axis. Of two sites it is on the one that is lowest at a charge of +1, by 0.16 eV in PBEsol. Its other charges were started only there, and on another site its levels may differ.", "Only the nearest neighbours are listed, so longer bonds may be left out.", "A shallow level's depth isn't the hybrid's own, since the model takes its mass and permittivity from the study in r²SCAN."], "caution": "Some of these results are doubtful; see the notes after them.", "structure": {"cell": {"a": 7.654, "b": 4.832, "c": 9.015}, "sites": [["Ca", "4c", 0.0188, 0.25, 0.1768], ["Ca", "4c", 0.1531, 0.25, 0.5757], ["Ge", "4c", 0.2536, 0.25, 0.8966]], "relaxed_in": "r²SCAN", "starting_structure": "a calculated one from the Materials Project"}, "values": {"host_band_gap_eV": 0.74, "stable_charges": [1, 0], "transition_levels": [{"charges": "+1/0", "above_valence_band_eV": 0.74, "below_conduction_band_eV": 0.0, "kind": "shallow donor"}]}, "ground_state": {"method": "r²SCAN", "program": "our DFT code", "energy_above_hull_meV_per_atom": 0, "magnetic_order": "none"}, "notes_on_the_results": {"notes": ["VASP then ran HSE06 on two of the defect's structures and on the perfect cell, with the atoms held. Those are the states that were stable in r²SCAN or might become so, and the hybrid hasn't tested any other charge. The valence-band top is the perfect cell's highest level, moved by r²SCAN's step from its k-point to the true top, and the gap of 0.7 eV is HSE06's by our DFT code.", "As the Fermi level rises through the gap, the defect's charge goes from +1 to 0. (+1/0) is shallow: no deeper state of its electron was found, and a hydrogen-like model with a calculated band mass of 0.31 free-electron masses binds it by under 0.01 eV. No negative state was found to be stable in the gap.", "Counting from the valence-band top, the study from r²SCAN's energies, in the same gap, has (+1/0) shallow, under 0.01 eV from the conduction-band bottom by a hydrogen-like model.", "At a charge of +1, it has 4 Ge at 2.94 to 2.96 Å and 7 Ca at 3.56 to 3.67 Å, where Ca had 4 Ge at 2.99 to 3.07 Å and 7 Ca at 3.54 to 3.63 Å.", "The 4f electrons of Sm are held in the core, so any band edge, level or trapping that they would bring is left out. At a charge of −1 the extra electrons spread widely from each of the search's usual starting structures that settled in PBEsol, whose conduction band lies too low. So four distorted starting structures were relaxed again at a k-point where that band lies 0.23 eV higher. None gave a settled structure with those electrons localised in the gap. A DX centre isn't ruled out.", "Another form of this crystal is 1 meV per atom lower, so this one may be unstable to a distortion that this supercell can't hold.", "The remaining notes are on the crystal's structure and ground state.", "At its size, the gap in r²SCAN is typically 20 to 40% too narrow, by our tests, and can be under half the real one."]}, "run_times": {"this_property": ["Our DFT code, r²SCAN single point (12 atoms, 45 k-points): 9 s on 4 vCPUs (AMD EPYC).", "Our DFT code, HSE06 single point with band energies (12 atoms, 54 k-points, bands at 3 k-points): 2.9 min on 16 vCPUs (AMD EPYC).", "Our DFT code, r²SCAN single point with band energies (12 atoms, 72 k-points, bands at 4 k-points): 10 s on 4 vCPUs (AMD EPYC).", "Our DFT code, r²SCAN DFPT Γ-point phonons, permittivity and Born charges with their ground state (12 atoms, 120 k-points, further k-points of its own for the field's response): 1.8 min on 16 vCPUs (AMD EPYC).", "pydefect, finite-size charge corrections, 11 runs: 2 to 3 s each on 4 vCPUs (AMD EPYC), summing to 23 s.", "Its runs, timed or not, include those on the perfect crystal, and the semilocal search for the defect's structures."]}}